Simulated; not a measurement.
{"formula": "Ba3CdU2S9", "space_group": "P-3m1", "property": "band gap", "method": {"name": "HSE06, without phonons or spin–orbit coupling", "program": "dft", "known_error": "We have no test on such magnets, and in our tests on four magnetic dioxides of actinides HSE06 missed the measured gap by 0.3 eV on average."}, "notes": ["Spin–orbit coupling, which is left out, splits a partly filled f shell, and may change this gap markedly.", "The remaining notes are on the crystal's structure and ground state.", "A partly filled 5f shell has several states in r²SCAN, and a calculation can end in one that is up to 0.1 eV per atom above the lowest, with another gap and another ranking of the magnetic orders.", "The ground state's moments on uranium are the spins alone, without the orbital moments that spin–orbit coupling brings. The real moments on uranium, and their order, may be quite different, or they may vanish.", "r²SCAN puts the filled 5f levels of uranium too high and the empty ones too low, so the real gap may be much wider than r²SCAN's.", "r²SCAN+rVV10 can choose the wrong magnetic order, or give one to a crystal that really has none."], "values": {"band_gap_eV": 1.97, "gap_type": "indirect", "valence_top_at": "A", "conduction_bottom_at": "Γ", "least_direct_gap_eV": 2.02, "least_direct_gap_at": "A", "band_gap_with_spin_orbit_eV": null}, "structure": {"cell": {"a": 7.249, "c": 8.949}, "sites": [["Ba", "1a", 0, 0, 0], ["Ba", "2d", "1/3", "2/3", 0.3487], ["Cd", "1b", 0, 0, 0.5], ["U", "2d", "1/3", "2/3", 0.8259], ["S", "3e", 0.5, 0, 0], ["S", "6i", 0.1669, 0.8331, 0.6693]], "relaxed_in": "r²SCAN+rVV10", "starting_structure": "a calculated one from the Alexandria database"}, "ground_state": {"method": "r²SCAN+rVV10", "program": "dft", "energy_above_hull_meV_per_atom": 29, "band_gap_eV": 1.16, "band_gap_with_spin_orbit_eV": 0.99, "magnetic_order": "antiferromagnetic"}, "notes_on_the_results": {"notes": ["HSE06 with spin–orbit coupling isn't set up here for magnets. The change that the coupling makes in r²SCAN+rVV10 would leave a gap of 1.80 eV, but what it does to this partly filled shell there needn't hold in HSE06."]}, "run_times": {"this_property": ["HSE06 single point with band energies, 2 runs (15 atoms, 18 k-points, bands at 2 k-points, spin-polarised): 3.6 to 4.2 min each on 16 vCPUs (Intel Xeon).", "PBEsol+U single point, 2 runs (15 atoms, 9 k-points, spin-polarised): 17 to 19 s each on 4 vCPUs (Intel Xeon).", "PBEsol+U search for the lowest filling of the orbitals (15 atoms, 9 k-points, spin-polarised, light settings): 15 s on 4 vCPUs (Intel Xeon).", "Together these used 2.2 vCPU-hours."]}}